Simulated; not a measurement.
{"formula": "CsBS3O11", "space_group": "P2_1/c", "property": "relaxed structure and formation energy", "method": {"name": "r²SCAN", "program": "dft", "known_error": "On oxides and halides in our tests, it missed measured formation enthalpies by 0.07 eV per atom and volumes by 1% on average. Its competing phases and elements may have used any of our builds. Put on one zero, their energies agreed within 0.13 meV per atom in nine of ten, but about one magnetic run in fifty ended in another state."}, "notes": ["A learned potential took the relaxation's first steps, and DFT finished it. No distortion of lower symmetry was looked for, except any that an order of spins or orbitals brings, so the crystal may be unstable against one.", "The hull is built from a list of measured and predicted phases of these elements, in the same method. Most of those were relaxed by a learned potential and then loosely by DFT, which in a few left the potential's cell as it was.", "A label such as S1 counts that element's sites, in the structure's order.", "Our list of phases has no other structure of this formula, so none was compared.", "The gap in r²SCAN is typically 20 to 30% too narrow, by our tests."], "values": {"formation_energy_eV_per_atom": -1.649, "energy_above_hull_meV_per_atom": 0, "cohesive_energy_eV_per_atom": 4.59, "band_gap_eV": 6.7, "gap_is_direct": false, "least_direct_gap_eV": 6.71, "density_g_per_cm3": 2.8, "volume_Å3_per_atom": 15.41, "magnetic_order": "none", "dimensions_of_bonding": 3, "is_polar": false, "nearest_neighbours_Å": {"S–O": 1.42, "B–O": 1.45, "Cs–O": 3.1}, "neighbours": {"Cs": "10 O at 3.10 to 3.56 Å [2 more O at 3.71 to 3.81 Å]", "B": "4 O (1 at 1.45, 1 at 1.46 and 2 at 1.48 Å)", "S1, S2 and S3": "4 O at 1.42 to 1.66 Å", "O1, O2, O5 and O10": "1 S at 1.42 to 1.43 Å and 2 Cs at 3.17 to 3.56 Å", "O3": "2 S at 1.62 and 1.66 Å (121° apart)", "O4, O7, O8 and O9": "1 B at 1.45 to 1.48 Å and 1 S at 1.52 to 1.55 Å (B–O–S 126 to 132°)", "O6 and O11": "1 S at 1.42 to 1.43 Å and 1 Cs at 3.10 to 3.27 Å"}, "shortest_distances_of_other_pairs_Å": {"Cs–S": 3.95}, "lowest_mixture_of_other_formulas": [{"formula": "CsBS2O8", "space_group": "P4/ncc", "share_of_atoms": 0.75, "formation_energy_eV_per_atom": -1.805, "structure_is_by_analogy": true}, {"formula": "SO3", "space_group": "P2_1/c", "share_of_atoms": 0.25, "formation_energy_eV_per_atom": -1.117, "structure_is_from": "the Materials Project"}], "energy_above_that_mixture_meV_per_atom": -16}, "structure": {"cell": {"a": 10.475, "b": 11.622, "c": 8.333, "beta": 103.55}, "sites": [["Cs", "4e", 0.2426, 0.132, 0.0592], ["B", "4e", 0.324, 0.7224, 0.9372], ["S", "4e", 0.0751, 0.6539, 0.8037], ["S", "4e", 0.2415, 0.5228, 0.0572], ["S", "4e", 0.4541, 0.6624, 0.7053], ["O", "4e", 0.0424, 0.2177, 0.7064], ["O", "4e", 0.0791, 0.57, 0.6802], ["O", "4e", 0.1019, 0.5921, 0.9827], ["O", "4e", 0.1915, 0.736, 0.8269], ["O", "4e", 0.2411, 0.08, 0.4644], ["O", "4e", 0.2464, 0.5173, 0.2284], ["O", "4e", 0.3406, 0.608, 0.0183], ["O", "4e", 0.3357, 0.6848, 0.5571], ["O", "4e", 0.424, 0.7387, 0.8447], ["O", "4e", 0.4277, 0.2083, 0.8265], ["O", "4e", 0.4479, 0.5434, 0.7446]], "relaxed_in": "r²SCAN", "before_relaxation": {"source": "a calculated one from the Materials Project", "space_group": "P2_1/c", "cell": {"a": 10.755, "b": 11.72, "c": 8.479, "beta": 103.21}, "sites": [["Cs", "4e", 0.2422, 0.1307, 0.0575], ["B", "4e", 0.3232, 0.722, 0.9365], ["S", "4e", 0.0771, 0.6597, 0.8017], ["S", "4e", 0.2349, 0.5228, 0.0493], ["S", "4e", 0.4533, 0.6625, 0.7044], ["O", "4e", 0.0361, 0.2256, 0.7061], ["O", "4e", 0.0806, 0.5776, 0.6774], ["O", "4e", 0.0991, 0.5941, 0.9766], ["O", "4e", 0.1932, 0.7399, 0.8301], ["O", "4e", 0.2348, 0.0786, 0.4552], ["O", "4e", 0.2374, 0.5155, 0.218], ["O", "4e", 0.3349, 0.6075, 0.0155], ["O", "4e", 0.3387, 0.6848, 0.5559], ["O", "4e", 0.4205, 0.7369, 0.8428], ["O", "4e", 0.4305, 0.2106, 0.8235], ["O", "4e", 0.448, 0.5434, 0.7413]]}}, "notes_on_the_results": {"notes": ["Through its 4 O, B shares corners with 4 S. Through their 4 O, S1 and S2 each share corners with 1 B and 1 S (S–O–S 121°). Through its 4 O, S3 shares corners with 2 B. That count leaves out Cs.", "The formation energy is relative to bcc Cs, α-rhombohedral B, orthorhombic S₈ and O₂ molecules.", "The relaxed crystal is itself among the listed phases, one from the Materials Project, and the Materials Project or the COD lists a sample in its space group.", "No moments survive from a start with parallel spins.", "The band gap is indirect, from the zone-boundary point k = (0, 0.5, 0) to Γ. At their nearest, the two edges' k-points lie 0.27 Å⁻¹ apart. The least direct gap lies at Γ. Here k is in the reciprocal axes of the conventional cell."]}, "run_times": {"relaxation_and_ground_state": ["The learned potential PET-MAD, first guess at the structure, which DFT may not use (64 atoms): 22 s on 4 vCPUs (Intel Xeon).", "r²SCAN single point, 2 runs (64 atoms): 15 s (40 k-points) and 17 s (12 k-points, spin-polarised) on 16 vCPUs (AMD EPYC).", "r²SCAN relaxation (64 atoms, 12 k-points, 10 steps): 34 s on 16 vCPUs (Intel Xeon).", "r²SCAN single point with band energies, 2 runs (64 atoms, 12 k-points): 17 s (bands at 25 k-points) and 31 s (bands at 55 k-points) on 16 vCPUs (AMD EPYC).", "Together these used 32 vCPU-minutes."]}}